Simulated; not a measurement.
{"formula": "Y2ScZrN4", "space_group": "P2/m", "property": "optical response and colour of a metal", "method": {"name": "r²SCAN", "program": "dft", "known_error": "In our tests on 21 metals, its reflectance near 633 nm missed the measured one by 4 percentage points in the median, but by 19 to 28 in copper, TiN and AuAl₂, and in an earlier test by 38 in VN."}, "notes": ["The spectrum is that of independent particles, without local fields or spin–orbit coupling. The free electrons' damping isn't calculated, but taken as 0.1 eV. The transitions between bands are smeared by 0.1 eV, and their lifetimes, which would smooth peaks and dips, are left out.", "A reflectance is a flat surface's at normal incidence, and the colour is that of its mirror reflection in daylight. They and ε are means over polarisations. The film is free-standing and has that mean ε, and the sunlight is AM1.5G. The sphere is far smaller than the wavelength, and a value for a range is a mean over photon energy. The dip is the lowest clear local minimum from 390 to 750 nm, and its place is only rough.", "The lowest plasmon is taken as the first energy at which ε₁ rises through zero with an ε₂ under 2, or under 5 if that zero is sharp. The strongest peak of energy loss can lie far higher."], "structure": {"cell": {"a": 5.748, "b": 3.323, "c": 5.788, "beta": 109.29}, "sites": [["Y", "1a", 0, 0, 0], ["Y", "1e", 0.5, 0.5, 0], ["Sc", "1f", 0, 0.5, 0.5], ["Zr", "1g", 0.5, 0, 0.5], ["N", "2m", 0.2472, 0, 0.7325], ["N", "2n", 0.2579, 0.5, 0.2682]], "relaxed_in": "r²SCAN", "starting_structure": "a calculated one from the Alexandria database"}, "values": {"unscreened_plasma_energy_of_free_electrons_eV": 4.9, "least_unscreened_plasma_energy_over_polarisations_eV": 4.77, "polarisation_of_plasmon_and_onset": "none, as they are those of the mean ε", "lowest_plasmon_eV": 1.79, "interband_onset_eV": null, "width_of_clear_window_above_plasmon_eV": 0.76, "reflectance_percent": {"450 nm": 22, "550 nm": 11, "633 nm": 2, "650 nm": 1}, "permittivity_at_633_nm": {"ε1": 1.6, "ε2": 0.43}, "dip_in_reflectance": {"wavelength_nm": 650, "reflectance_percent": 1}, "interband_ε2": {"0.5 eV": 0.17, "0.75 eV": 2.3, "1 eV": 1.0, "1.25 eV": 0.36, "1.5 eV": 0.2, "2 eV": 0.11, "3 eV": 3.8, "5 eV": 4.2}, "colour_CIELAB": {"L*": 38, "a*": -9, "b*": -26, "C*": 27}, "sunlight_absorbed_by_an_opaque_piece_percent": 50, "daylight_through_a_10_nm_film_percent": 92, "width_of_hyperbolic_range_eV": 0.0, "absorption_of_a_small_sphere_in_water_um2_per_um3": {"400 to 700 nm": 4.3, "700 to 1350 nm": 34}, "mean_interband_ε2_from_800_to_2500_nm": 0.89}, "ground_state": {"method": "r²SCAN", "program": "dft", "energy_above_hull_meV_per_atom": 22, "magnetic_order": "none"}, "notes_on_the_results": {"notes": ["The free electrons' plasma energy is 4.90 eV (5.0 at 50° from c, 5.0 along b and 4.8 at 31° from a). With the transitions between bands, the lowest plasmon lies at 1.79 eV, where the mean ε₁ rises through zero and ε₂, with the free electrons' part, is 0.55.", "Up to 8 eV, the mean ε₂ of the transitions between bands has local peaks of 2.7 at 0.8 eV and 5.5 at 3.4 eV. It is already over 1 at 0.3 eV, the lowest energy that is looked at, so no onset is given. But it falls under 1 higher up. Counting only energies below 5 eV, it stays there longest from 1.01 eV, and that stretch ends at 2.54 eV. It stays under 1 from the plasmon up to 2.54 eV, which is a clear window of 0.76 eV.", "Between 0.5 and 5 eV, a small sphere of it in water absorbs with its most prominent peak at 1.50 eV, where its cross-section for each volume is 179 μm² per μm³ and ε is −3.5 + 0.83i. The sphere's plasmon needs ε₁ near −3.5 and a small ε₂."]}, "run_times": {"this_property": ["r²SCAN single point with independent-particle optics (8 atoms, 616 k-points, 308-point k-mesh for the optics, 88 bands, k·p interpolation between the k-points): 81 s on 4 vCPUs (AMD EPYC)."]}}